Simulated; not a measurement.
{"formula": "NaLi2PuCl6", "space_group": "R3", "property": "electric field gradients and quadrupole couplings", "method": {"name": "r²SCAN+U (U = 1 eV on Pu)", "program": "dft", "known_error": "In our tests on 74 crystals, none a known magnet or with a U, 83 quadrupole couplings lay typically 10% from the measured ones, but small ones can be far off, and in four salts with nearly degenerate d orbitals Fe's Mössbauer splittings were mostly 1.6 to 3 times too large."}, "notes": ["The gradients are for atoms at rest. Vzz is the tensor's principal value of largest size. A coupling is the size of eQVzz/h, for the isotope's tabulated quadrupole moment Q (Stone, IAEA, INDC(NDS)-0833, 2021). A site's number counts its element's sites in the structure's order.", "Spin–orbit coupling is left out, which can move the gradients at and beside Pu. In our tests it moved some heavy elements' by next to nothing, and Bi's in Bi₂Se₃ by over half.", "The remaining notes are on the crystal's structure and ground state.", "With spin–orbit coupling a gap in r²SCAN+U is usually too narrow, so it needn't be nearer the real one than the gap without.", "r²SCAN+U can choose the wrong magnetic order, or give one to a crystal that really has none."], "caution": "Some of these results are doubtful; see the notes after them.", "structure": {"cell": {"a": 6.716, "c": 18.219}, "sites": [["Na", "3a", 0, 0, 0], ["Li", "3a", 0, 0, 0.2031], ["Li", "3a", 0, 0, 0.7063], ["Pu", "3a", 0, 0, 0.5056], ["Cl", "9b", 0.0355, 0.3422, 0.7722], ["Cl", "9b", 0.0456, 0.7033, 0.2713]], "relaxed_in": "r²SCAN+U (U = 1 eV on Pu)", "starting_structure": "a calculated one from the Alexandria database"}, "values": {"sites": {"Na": {"Vzz_1e21_V_per_m2": 0.193, "asymmetry": 0.03, "isotope": "23Na", "quadrupole_coupling_size_MHz": 0.485, "highest_NQR_line_MHz": 0.243}, "Li1": {"Vzz_1e21_V_per_m2": -0.016, "asymmetry": 0.77, "isotope": "7Li", "quadrupole_coupling_size_MHz": 0.015, "highest_NQR_line_MHz": 0.008}, "Li2": {"Vzz_1e21_V_per_m2": 0.024, "asymmetry": 0.22, "isotope": "7Li", "quadrupole_coupling_size_MHz": 0.024, "highest_NQR_line_MHz": 0.012}, "Pu": {"Vzz_1e21_V_per_m2": null}, "Cl1": {"Vzz_1e21_V_per_m2": 3.61, "asymmetry": 0.93, "isotope": "35Cl", "quadrupole_coupling_size_MHz": 7.14, "highest_NQR_line_MHz": 4.05}, "Cl2": {"Vzz_1e21_V_per_m2": -3.45, "asymmetry": 0.69, "isotope": "35Cl", "quadrupole_coupling_size_MHz": 6.82, "highest_NQR_line_MHz": 3.67}}}, "ground_state": {"method": "r²SCAN+U", "program": "dft", "energy_above_hull_meV_per_atom": 28, "magnetic_order": "ferromagnetic", "kind_of_order_is_decided_in_this_method": false}, "notes_on_the_results": {"notes": ["In 10²¹ V/m², Vzz comes out as +9.11 (asymmetry 0.50) at Pu. That isn't given as a value, since the f shell may be partly filled, and this calculation can't be relied on for which of its orbitals are filled.", "By Löwdin's projections, Cl1's p orbital along the axis of Vzz holds 1.81 electrons, and the two across it 1.88 each on average; Cl2's p orbital along the axis of Vzz holds 1.89 electrons, and the two across it 1.84 each on average. These counts move charge from anions to cations, so they compare only between sites with like neighbours, and to about 0.03 electron. In our tests an imbalance of under 0.2 electron followed the gradient poorly.", "The gradients are those of the magnetic state, whose order, uneven filling of the orbitals or slight distortion can give a site a gradient or an asymmetry that the structure's symmetry forbids. Where it makes a site's atoms differ, the largest is given. Vzz runs from ±3.18 to 3.61 at Cl1 and from −3.45 to −2.97 at Cl2. An NQR line leaves out the hyperfine field of that order, which would split it.", "Where the asymmetry is near 1, Vzz's sign and axis say little.", "The remaining notes are on the crystal's structure and ground state.", "The ground state's moments on plutonium are the spins alone, without the orbital moments that spin–orbit coupling brings. The real moments on plutonium, and their order, may be quite different, or they may vanish.", "The magnetic order is undecided, since the lowest states are too close to rank with confidence.", "An order of the f orbitals shifts atoms by up to 0.05 Å, which is averaged out in the structure that is given.", "The electrons with a U may settle in several states, and this is the lowest that a search found in this cell."]}, "run_times": {"this_property": ["r²SCAN+U single point with electric field gradients (10 atoms, 216 k-points, spin-polarised): 49 s on 16 vCPUs (AMD EPYC).", "r²SCAN+U single point (10 atoms, 216 k-points, spin-polarised): 76 s on 16 vCPUs (Intel Xeon).", "Together these used 33 vCPU-minutes."]}}